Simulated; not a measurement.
{"formula": "Ba2CuGa2", "space_group": "C2/m", "property": "relaxed structure and formation energy", "method": {"name": "r²SCAN", "program": "dft", "known_error": "On alloys and other crystals with few anions or none in our tests, it missed measured formation enthalpies by 0.05 eV per atom and volumes by 1.5% on average. Its competing phases and elements may have used any of our builds. Put on one zero, their energies agreed within 0.13 meV per atom in nine of ten, but about one magnetic run in fifty ended in another state."}, "notes": ["A learned potential took the relaxation's first steps, and DFT finished it. No distortion of lower symmetry was looked for, except any that an order of spins or orbitals brings, so the crystal may be unstable against one.", "The hull is built from a list of measured and predicted phases of these elements, in the same method. Most of those were relaxed by a learned potential and then loosely by DFT, which in a few left the potential's cell as it was.", "In our tests the cohesive energies of 22 transition metals missed by 0.4 eV per atom on average, and a compound carries its elements' errors in proportion.", "The states at the Fermi level are averaged over about 0.1 eV.", "A label such as Ba1 counts that element's sites, in the structure's order.", "The formation energy is relative to bcc Ba, fcc Cu and α-Ga.", "Our list of phases has no other structure of this formula, so none was compared."], "values": {"formation_energy_eV_per_atom": -0.289, "energy_above_hull_meV_per_atom": 111, "cohesive_energy_eV_per_atom": 3.02, "band_gap_eV": 0.0, "states_at_fermi_level_per_eV_per_atom": 0.59, "unenhanced_sommerfeld_coefficient_mJ_per_K2_per_mol_of_atoms": 1.4, "density_g_per_cm3": 5.64, "volume_Å3_per_atom": 28.1, "magnetic_order": "none", "dimensions_of_bonding": 3, "is_polar": false, "nearest_neighbours_Å": {"Ga–Ga": 2.46, "Cu–Ga": 2.5, "Ba–Cu": 3.29, "Ba–Ga": 3.31}, "neighbours": {"Ba1": "6 Ga (3 at 3.34, 1 at 3.37 and 2 at 3.72 Å), 2 Cu at 3.76 Å and 6 Ba at 3.78 to 4.30 Å", "Ba2": "4 Cu (2 at 3.29, 1 at 3.30 and 1 at 3.47 Å), 7 Ga at 3.31 to 3.80 Å and 4 Ba (2 at 3.78, 1 at 4.04 and 1 at 4.15 Å)", "Cu": "4 Ga (1 at 2.50, 1 at 2.61 and 2 at 2.97 Å, the nearest two 119° apart) and 6 Ba at 3.29 to 3.76 Å", "Ga1": "3 Cu (1 at 2.61 and 2 at 2.97 Å), 1 Ga at 2.63 Å and 6 Ba (4 at 3.31 to 3.34 and 2 at 3.80 Å)", "Ga2": "1 Ga at 2.46 Å, 1 Cu at 2.50 Å (Ga–Ga–Cu 143°) and 7 Ba at 3.34 to 3.72 Å"}, "shortest_distances_of_other_pairs_Å": {"Cu–Cu": 3.92}, "lowest_mixture_of_other_formulas": [{"formula": "BaCuGa", "space_group": "P2_13", "share_of_atoms": 0.6, "formation_energy_eV_per_atom": -0.341, "structure_is_from": "Alexandria"}, {"formula": "Ba8Ga7", "space_group": "P2_13", "share_of_atoms": 0.231, "formation_energy_eV_per_atom": -0.468, "structure_is_from": "the Materials Project"}, {"formula": "Ba5Ga6", "space_group": "P6_3/mcm", "share_of_atoms": 0.169, "formation_energy_eV_per_atom": -0.515, "structure_is_from": "the Materials Project"}], "energy_above_that_mixture_meV_per_atom": 111}, "structure": {"cell": {"a": 10.934, "b": 5.182, "c": 10.994, "beta": 115.54}, "sites": [["Ba", "4i", 0.0908, 0, 0.3694], ["Ba", "4i", 0.3177, 0, 0.8279], ["Cu", "4i", 0.3524, 0, 0.1414], ["Ga", "4i", 0.0995, 0, 0.9633], ["Ga", "4i", 0.4057, 0, 0.3865]], "relaxed_in": "r²SCAN", "before_relaxation": {"source": "a calculated one from the Alexandria database", "space_group": "C2/m", "cell": {"a": 11.117, "b": 5.152, "c": 11.283, "beta": 116.65}, "sites": [["Ba", "4i", 0.0915, 0, 0.3759], ["Ba", "4i", 0.3181, 0, 0.8297], ["Cu", "4i", 0.3576, 0, 0.142], ["Ga", "4i", 0.0988, 0, 0.9565], ["Ga", "4i", 0.4016, 0, 0.3851]]}}, "notes_on_the_results": {"notes": ["No lower state came from starting with parallel or opposed spins."]}, "run_times": {"relaxation_and_ground_state": ["The learned potential PET-MAD, first guess at the structure, which DFT may not use (10 atoms): 13 s on 4 vCPUs (AMD EPYC).", "r²SCAN single point, 3 runs (10 atoms): from 12 s (128 k-points, light settings) to 26 s (50 k-points, spin-polarised) on 4 vCPUs (AMD EPYC), summing to 53 s.", "r²SCAN single point, 8 runs: from 12 s (10 atoms, 128 k-points, spin-polarised, light settings) to 31 s (20 atoms, 80 k-points, spin-polarised, light settings) on 16 vCPUs (AMD EPYC), summing to 2.3 min.", "r²SCAN relaxation (10 atoms, 128 k-points, 7 steps): 15 s on 16 vCPUs (AMD EPYC).", "r²SCAN single point with band energies (10 atoms, 192 k-points, bands at 272 k-points): 20 s on 16 vCPUs (AMD EPYC).", "Together these used 51 vCPU-minutes."]}}